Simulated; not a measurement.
{"formula": "EuGaGe", "space_group": "P6_3/mmc", "property": "altermagnetism and spin splitting", "method": {"name": "r²SCAN", "program": "dft", "known_error": "Its classing of a given order agreed with a second analysis for all 137 antiferromagnets in our tests, so it is as sure as the calculated order and structure."}, "notes": ["These values belong to the calculated collinear order, which may well not be the real one, and another order would have others.", "The remaining notes are on the crystal's structure and ground state.", "r²SCAN puts Eu's filled 4f levels too high, which narrows the gap of a compound of divalent Eu or closes it, and its volume can be 5% too small.", "r²SCAN can choose the wrong magnetic order in a metal."], "caution": "The crystal's structure or ground state is in some doubt; see the notes after the results.", "values": {"is_altermagnet": false, "largest_spin_moment_within_a_sphere_μB": 6.8, "best_other_order_less_best_altermagnet_meV_per_magnetic_atom": -10}, "structure": {"cell": {"a": 4.211, "c": 18.086}, "sites": [["Eu", "2a", 0, 0, 0], ["Eu", "2b", 0, 0, 0.25], ["Ga", "4f", "1/3", "2/3", 0.1451], ["Ge", "4f", "1/3", "2/3", 0.611]], "relaxed_in": "r²SCAN", "starting_structure": "a measured one from the Crystallography Open Database"}, "ground_state": {"method": "r²SCAN", "program": "dft", "energy_above_hull_meV_per_atom": 0, "magnetic_order": "antiferromagnetic"}, "notes_on_the_results": {"notes": ["In the calculated order, spins are opposed in 2/3 of the Eu1–Eu1 pairs at 4.21 Å and in 2/3 of the Eu2–Eu2 pairs at 4.21 Å. An element's sites are numbered as they come in the structure. The real crystal's pattern can be another.", "It isn't an altermagnet, since a translation takes one spin's atoms to the other's, which makes the two spins' bands the same at every k-point. Of the orders that were searched, the best altermagnet lies 10 meV per Eu higher. That compares the best order of each sort on the structure and k-points of the search's rougher runs, and so leaves out what each gains by relaxing.", "The remaining notes are on the crystal's structure and ground state.", "Learned potentials relaxed some other structures of this formula and put them higher, and DFT didn't calculate them, so one may still be lower."]}}